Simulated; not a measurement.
{"formula": "CaAu2Zn2Ga", "space_group": "P-3m1", "property": "orbital make-up of the electronic states", "method": {"name": "r²SCAN, with Löwdin's projections of the states", "program": "our DFT code", "known_error": "In our tests on 61 crystals, our DFT code and VASP agreed within 0.05 eV on a centre and 1 point on a share nine times in ten, but another choice of orbitals often changes a share by 10 to 60% of itself, and typically moves a centre by 0.1 eV, or by 0.3 for an early metal's d and 0.7 for a metal's p."}, "notes": ["Our DFT code projects the states on free atoms' orbitals, made orthogonal by Löwdin's method, and our own script averages over energy, so counts and shares are approximate.", "A shell's centre is the mean energy of the middle 80% of its filled states, over all its element's atoms, and its marks are the means around their 10% and 90% points. Its count includes its share of the bonds, so a formally empty shell has one too.", "In our tests against measurement (in arXiv:1505.05245 and arXiv:2007.11150), r²SCAN put the d states of Zn and Cd 1.6 to 3.2 eV too high.", "Energies are from the Fermi level, and states are counted down to −12 eV, or −17 for Zn 3d, Ga 4s and Ga 4p. A shell may have gaps between its marks, so its centre is a mean and needn't be a level. Weight in a distant band can pull a mark far out, and the centre too.", "Densities of states are of both spins, and are converged to about 5%, except beside narrow peaks and in dips. Those at the Fermi level are averaged over about 0.1 eV, so beside a steep edge they take in its tail.", "The empty d shell of Ca is projected on for the shares, and not for the counts.", "The d shell of Ca is wide enough to take in part of the neighbours' states, so its weight at the Fermi level can be too high.", "These states are calculated without spin–orbit coupling, which would split Au 5d."], "caution": "Some of these results are doubtful; see the notes after them.", "structure": {"cell": {"a": 4.422, "c": 6.759}, "sites": [["Ca", "1a", 0, 0, 0], ["Au", "2d", "1/3", "2/3", 0.2881], ["Zn", "2d", "1/3", "2/3", 0.7034], ["Ga", "1b", 0, 0, 0.5]], "relaxed_in": "r²SCAN", "starting_structure": "a calculated one from the Alexandria database"}, "values": {"filled_shells": {"Au 5d": {"electrons_per_atom": 9.7, "centre_eV": -5.11, "lower_mark_eV": -6.8, "upper_mark_eV": -4.1}, "Zn 3d": {"electrons_per_atom": 10.0, "centre_eV": -7.76, "lower_mark_eV": -8.0, "upper_mark_eV": -6.8}, "Ga 4s": {"electrons_per_atom": 1.6, "centre_eV": -6.3, "lower_mark_eV": -9.6, "upper_mark_eV": -1.8}, "Ga 4p": {"electrons_per_atom": 3.0, "centre_eV": -3.65, "lower_mark_eV": -7.8, "upper_mark_eV": -0.6}}, "states_at_the_fermi_level_per_eV_per_atom": 0.32, "mean_states_per_eV_per_atom_in_ranges_from_the_fermi_level": {"−1.5 to 0 eV": 0.3, "−0.3 to 0 eV": 0.31, "0 to 0.3 eV": 0.34, "0 to 1.5 eV": 0.38}, "shares_at_the_fermi_level_percent": {"Ga 4p": 25, "Ca 3d": 20, "Au 5d": 7, "Ga 4s": 4, "Zn 3d": 1, "the rest": 44}, "states_at_the_fermi_level_per_eV_per_atom_of_its_element": {"Ca 3d": 0.38, "Au 5d": 0.068, "Zn 3d": 0.007, "Ga 4s": 0.072, "Ga 4p": 0.49}}, "ground_state": {"method": "r²SCAN", "program": "our DFT code", "energy_above_hull_meV_per_atom": 89, "magnetic_order": "none"}, "notes_on_the_results": {"notes": ["Within 1.5 eV of the Fermi level the density of states, per eV and atom and averaged over about 0.1 eV, is highest (0.43) at +1.00 eV. Within 1.5 eV of the Fermi level it is lowest (0.25) at −1.10 eV.", "The rest of the states lies in shells that aren't named, such as most elements' outer s, or in no orbital, as between the atoms. At the Fermi level it is so large that the named shells are a poor description. Most metals' empty p shells aren't projected on, so their neighbours' counts and shares take in part of that weight."]}, "run_times": {"this_property": ["Our DFT code, r²SCAN single point with density of states, 2 runs (6 atoms, 486 k-points, 2,890-point k-mesh for the density of states): 11 s each on 16 vCPUs (AMD EPYC).", "Of these, the runs added for the analysis of the shells (methods run: r²SCAN) used 2.9 vCPU-minutes.", "Of these, the runs added for the analysis of the Fermi level (methods run: r²SCAN) used 2.9 vCPU-minutes.", "A calculation may also rest on runs that weren't added for it."]}}